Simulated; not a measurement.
{"formula": "LaNi12B6", "space_group": "Cmc2_1", "property": "sound speeds, the Debye temperature, and rough estimates of the thermal conductivity", "method": {"name": "Christoffel's equation for sound, starting from the crystal as relaxed in optB88-vdW", "program": "VASP 6.6.1", "in_general": "The elastic constants, from strained cells in the ground state's own method, give the speeds and the Debye temperature. Cahill's model gives the conductivity of a glass, and Slack's formula a rough one for the crystal, with no scattering calculated and the anharmonicity guessed from Poisson's ratio. In our test on 51 measured crystals, with r²SCAN's elastic constants, Slack's was typically off by a factor of 2.6, either way. The ground state's own program gives the stresses. Our own scripts fit the elastic constants to them, and apply the published formulas."}, "structure": {"cell": {"a": 9.62, "b": 7.418, "c": 11.103}, "sites": [["La", "4a", 0, 0.1676, -0.0008], ["Ni", "4a", 0, 0.223, 0.3992], ["Ni", "4a", 0, 0.43, 0.5839], ["Ni", "8b", 0.1332, 0.0139, 0.2423], ["Ni", "8b", 0.1328, 0.3274, 0.7647], ["Ni", "8b", 0.1321, 0.3424, 0.2245], ["Ni", "8b", 0.1816, 0.1883, 0.5621], ["Ni", "8b", 0.1903, 0.4659, 0.4325], ["B", "4a", 0, 0.164, 0.6682], ["B", "4a", 0, 0.4858, 0.3371], ["B", "8b", 0.2053, 0.1908, 0.3777], ["B", "8b", 0.2126, 0.4646, 0.6131]], "relaxed_in": "optB88-vdW", "starting_structure": "a measured one from the Crystallography Open Database"}, "values": {"longitudinal_sound_speed_of_a_polycrystal_in_km/s": null, "shear_sound_speed_of_a_polycrystal_in_km/s": null, "Debye_mean_of_the_sound_speeds_in_km/s": null, "highest_sound_speed_in_any_direction_in_km/s": null, "lowest_sound_speed_in_any_direction_in_km/s": null, "acoustic_impedance_of_a_polycrystal_in_MRayl": null, "Debye_temperature_from_the_elastic_constants_in_K": null, "least_lattice_thermal_conductivity_at_300_K_by_Cahill's_model_in_W/(m_K)": null, "lattice_thermal_conductivity_at_300_K_by_Slack's_formula_in_W/(m_K)": null}, "notes_on_the_results": {"notes": ["Sound, from the elastic constants by VASP's optB88-vdW: not settled, since a strained cell's calculation failed."]}, "run_times": {"this_calculation": ["The learned potential PET-OMat, finite-difference Hessian to precondition DFT's relaxation, 4 runs (38 atoms): 18 to 21 s each on 4 vCPUs (Intel Xeon), summing to 78 s.", "VASP, optB88-vdW relaxation in a fixed cell for the elastic constants, unfinished (38 atoms, 600 k-points): 5.0 h on 32 vCPUs (AMD EPYC).", "Together these used 160 vCPU-hours."]}}